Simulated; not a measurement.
{"reaction": "[InMe2(OH)]2 → 2 InMe2(OH)", "what": "Splitting the dimer of hydroxodimethylindium, in the gas", "ligands": {"Me": "methyl", "OH": "hydroxo"}, "about": "Each species is calculated as one uncharged molecule in vacuum, in its lowest form found, whatever its form in a real solid, liquid or vapour. Molecules are chosen to fill series, and some have never been made.", "series": ["Splitting the dimer of MMe2(OH), in the gas", "Splitting the dimer of In(OH)Z2, in the gas", "Splitting the dimer of InMe2Z, in the gas"], "method": {"program": "The DFT code, in Gaussian basis sets, with all electrons and scalar relativity (X2C).", "structures": "Shapes, conformers and spins were searched with the learned potential OrbMol-v2. The lowest few of each spin were then relaxed in PBE0-D3(BJ), which also gave the harmonic vibrations. That used x2c-TZVPPall on C and H, and the energies' basis on other atoms.", "energies": "Single points on those structures, each with a search for lower electronic states, in x2c-TZVPPall (quadruple zeta from K on) with added diffuse functions, and with no counterpoise correction. Open shells are unrestricted, and so is a singlet where that lowers it. Each species has the spin that is lowest in ωB97M-V, which is the main method. ωB97M(2) is a double hybrid.", "CCSD(T)": "On restricted Hartree–Fock orbitals, in x2c-TZVPPall, plus MP2's change on going to x2c-QZVPPall with added diffuse functions. Hf to Hg instead have cc-pwCVTZ-PP and cc-pwCVQZ-PP, with core potentials. The valence is correlated, with any shells just under it, and the rest is frozen. It isn't extrapolated to a complete basis.", "thermal_terms": "An ideal gas at 1 bar, of rigid rotors with PBE0-D3(BJ)'s unscaled harmonic vibrations. The entropy of modes under about 100 cm⁻¹ is damped by Grimme's formula. Only one conformer counts, so entropies and free energies of floppy molecules are rough. All the methods share these terms, and the spin–orbit shift.", "charges_and_bond_orders": "Intrinsic charges and spin populations come from the DFT code's own form of intrinsic atomic orbitals, and bond orders are Wiberg–Mayer indices in similar orbitals.", "spin_orbit_coupling": "Its shift is that of self-consistent two-component PBE0, in a triple-zeta basis with spin–orbit core potentials on heavy atoms. A light degenerate radical has its first-order lowering instead, and a free F, Cl or Br atom has its hydride's shift plus that lowering (an atom's from the DFT code's built-in PBE atom)."}, "check_against_measurements": "This reaction counts as unchecked, as the check had too few cases like it. On 20 measured enthalpies of splitting dimers (halides of Li, Na, K, Al, Ga, In, Sn and Fe, and Al2Me6), ωB97M-V is off by a mean of 5 kJ/mol (3.1%), and passes the marks that were set beforehand.", "check_of_the_search": "Of 139 random reactions that were searched again, with 2.5 times the effort and other random starts, 0 of 263 species and 2 of 32 saddles came out over 4 kJ/mol lower. The largest fall in a barrier was 41 kJ/mol (13%). The reaction enthalpies moved by a mean of 0.1 kJ/mol (0.04%). That leaves out 1 whose repeat hadn't ended.", "products_less_reactants": {"enthalpy_at_298_K_kJ_per_mol": {"ωB97M-V": 201.6, "PBE0-D3(BJ)": 192.0, "r²SCAN-D4": 201.0, "ωB97M(2)": 201.7, "CCSD(T)": 203.4}, "agreement": "The 5 values agree on its sign. They span 11 kJ/mol, or 6% of ωB97M-V's.", "its_parts_kJ_per_mol": {"ωB97M-V electronic energy": 207.8, "spin–orbit shift": -0.3, "PBE0-D3(BJ) zero-point energy": -6.2, "heating to 298 K": 0.4}, "PBE0-D3(BJ)_entropy_at_298_K_J_per_mol_K": 201, "ωB97M-V_Gibbs_energy_at_1_bar_kJ_per_mol": {"298 K": 142, "500 K": 99, "700 K": 57}, "D3(BJ)_dispersion's_part_of_PBE0's_value_kJ_per_mol": 15.9}, "ceilings_on_the_rate": {"method": "A rough ceiling, as no path was searched: the equilibrium constant, times the rate at which the two products would rejoin if every collision of hard spheres 5 Å across did so, and at most kT/h. A barrier to rejoining, a change of spin or the need to line up makes the real rate lower, perhaps by powers of ten. It's the forward rate alone, in the high-pressure limit, so a small molecule at a reactor's pressure can be far slower, and a surface far faster. The rates aren't checked against measurements, and an error of 10 kJ/mol changes one 8-fold at 300 °C. The methods share their entropies, whose error can be tenfold too, and isn't in the spread.", "200 °C": {"log10_of_the_rate_per_s": {"ωB97M-V": -2.2, "PBE0-D3(BJ)": -1.2, "r²SCAN-D4": -2.2, "ωB97M(2)": -2.3, "CCSD(T)": -2.4}, "spread_across_methods_in_powers_of_ten": 1.3, "in_ωB97M-V": {"set_by": "the products' parting", "ΔH_kJ_per_mol": 199, "log10_of_the_prefactor_of_exp(−ΔH/RT)_per_s": 19.7}}, "300 °C": {"log10_of_the_rate_per_s": {"ωB97M-V": 1.6, "PBE0-D3(BJ)": 2.5, "r²SCAN-D4": 1.7, "ωB97M(2)": 1.6, "CCSD(T)": 1.5}, "spread_across_methods_in_powers_of_ten": 1.0, "in_ωB97M-V": {"set_by": "the products' parting", "ΔH_kJ_per_mol": 198, "log10_of_the_prefactor_of_exp(−ΔH/RT)_per_s": 19.7}}, "400 °C": {"log10_of_the_rate_per_s": {"ωB97M-V": 4.4, "PBE0-D3(BJ)": 5.1, "r²SCAN-D4": 4.4, "ωB97M(2)": 4.4, "CCSD(T)": 4.2}, "spread_across_methods_in_powers_of_ten": 0.9, "in_ωB97M-V": {"set_by": "the products' parting", "ΔH_kJ_per_mol": 196, "log10_of_the_prefactor_of_exp(−ΔH/RT)_per_s": 19.6}}}, "species": [{"species": "[InMe2(OH)]2", "name": "hydroxodimethylindium dimer", "formula": "C4H14In2O2", "spin": "singlet", "starts_relaxed": {"by the learned potential": 64, "by DFT, until clearly higher": 4}, "in_PBE0-D3(BJ)": {"bonds_to_the_centre": [{"ligand": "Me", "count": 4, "distances_Å": {"In–C": 2.145}, "bond_order": 0.84, "relaxed_force_constant_N_per_m": 196, "ligand's_intrinsic_charge_e": -0.32}, {"ligand": "OH", "count": 2, "binds": "bridging", "distances_Å": {"In–O": [2.18, 2.18]}, "sum_of_those_bonds'_orders": 0.86, "ligand's_intrinsic_charge_e": -0.46}], "angles_degrees": {"C–In–C": [139], "C–In–O": [104, 107], "O–In–O": [80]}, "distance_between_the_centres_Å": 3.351, "bond_order_between_the_centres": 0.03, "centre's_charge_e": {"intrinsic": 1.1, "Bader": 1.46}, "dipole_moment_D": 0.01, "highest_filled_level_eV": -7.07, "orbital_gap_eV": 6.39, "zero_point_energy_kJ_per_mol": 446.5, "entropy_at_298_K_J_per_mol_K": 545, "strongest_harmonic_infrared_bands_[cm⁻¹,km/mol]": [[367, 101], [413, 210], [440, 125], [728, 206], [798, 157]], "atoms_Å": "In 0.000 0.000 0.000; C 1.989 0.034 0.801; H 2.492 -0.917 0.624; H 2.553 0.827 0.309; H 1.985 0.224 1.875; C -1.944 -0.755 0.502; H -1.882 -1.710 1.023; H -2.514 -0.894 -0.417; H -2.475 -0.049 1.141; O -0.386 1.990 -0.802; H -1.244 2.349 -0.576; In -0.095 1.623 -2.930; C -2.081 1.592 -3.740; H -2.572 2.556 -3.595; H -2.659 0.822 -3.228; H -2.073 1.371 -4.807; C 1.851 2.377 -3.426; H 1.791 3.339 -3.936; H 2.423 2.503 -2.506; H 2.379 1.678 -4.075; O 0.286 -0.369 -2.130; H 1.143 -0.729 -2.356"}}, {"species": "InMe2(OH)", "name": "hydroxodimethylindium", "formula": "C2H7InO", "spin": "singlet", "starts_relaxed": {"by the learned potential": 24, "by DFT, until clearly higher": 1}, "in_PBE0-D3(BJ)": {"bonds_to_the_centre": [{"ligand": "Me", "count": 1, "distances_Å": {"In–C": 2.148}, "bond_order": 0.84, "relaxed_force_constant_N_per_m": 192, "ligand's_intrinsic_charge_e": -0.31}, {"ligand": "Me", "count": 1, "distances_Å": {"In–C": 2.138}, "bond_order": 0.86, "relaxed_force_constant_N_per_m": 200, "ligand's_intrinsic_charge_e": -0.3}, {"ligand": "OH", "count": 1, "distances_Å": {"In–O": 2.01}, "bond_order": 0.78, "relaxed_force_constant_N_per_m": 268, "ligand's_intrinsic_charge_e": -0.52}], "angles_degrees": {"C–In–C": [138], "C–In–O": [109, 114]}, "centre's_charge_e": {"intrinsic": 1.13, "Bader": 1.39}, "dipole_moment_D": 2.46, "highest_filled_level_eV": -7.47, "orbital_gap_eV": 6.7, "zero_point_energy_kJ_per_mol": 220.1, "entropy_at_298_K_J_per_mol_K": 373, "strongest_harmonic_infrared_bands_[cm⁻¹,km/mol]": [[355, 80], [568, 105], [722, 42], [744, 40], [769, 87]], "atoms_Å": "In 0.000 0.000 0.000; C 0.606 -0.623 -1.964; H -0.047 -1.399 -2.360; H 1.626 -1.007 -1.922; H 0.592 0.234 -2.638; C -1.430 -0.590 1.475; H -1.963 0.295 1.820; H -2.142 -1.318 1.090; H -0.903 -1.023 2.327; O 1.038 1.571 0.703; H 1.707 1.903 0.105"}}], "notes_on_the_results": {"remarks": ["The dimer is bridged by 2 OH."]}, "run_times": ["search over shapes, conformers and spins, with the learned potential OrbMol-v2, 2 runs (11 to 22 atoms): 46 to 282 s each on 4 vCPUs (AMD EPYC).", "PBE0-D3(BJ) relaxations and vibrations, in the DFT code (22 atoms): 836 s on 8 vCPUs (AMD EPYC).", "single points in four functionals, with PBE0's charges and bond orders, in the DFT code (22 atoms): 222 s on 8 vCPUs (AMD EPYC).", "PBE0-D3(BJ) relaxations and vibrations, in the DFT code (11 atoms): 65 s on 4 vCPUs (AMD EPYC).", "single points in four functionals, with PBE0's charges and bond orders, in the DFT code (11 atoms): 70 s on 4 vCPUs (AMD EPYC).", "PBE0 single points without and with spin–orbit coupling, in the DFT code (22 atoms): 19 s on 8 vCPUs (AMD EPYC).", "CCSD(T) in a triple-zeta basis, and MP2 in a quadruple-zeta one, in the DFT code (22 atoms): 20 s on one H200.", "PBE0 single points without and with spin–orbit coupling, in the DFT code (11 atoms): 7 s on 4 vCPUs (AMD EPYC).", "CCSD(T) in a triple-zeta basis, and MP2 in a quadruple-zeta one, in the DFT code (11 atoms): 15 s on 16 vCPUs (AMD EPYC)."]}